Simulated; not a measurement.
{"formula": "Pd3Ga2S2", "space_group": "R-3m", "property": "optical response and colour of a metal", "method": {"name": "r²SCAN", "program": "dft", "known_error": "In our tests on 21 metals, its reflectance near 633 nm missed the measured one by 4 percentage points in the median, but by 19 to 28 in copper, TiN and AuAl₂, and in an earlier test by 38 in VN."}, "notes": ["The spectrum is that of independent particles, without local fields or spin–orbit coupling. The free electrons' damping isn't calculated, but taken as 0.1 eV. The transitions between bands are smeared by 0.1 eV, and their lifetimes, which would smooth peaks and dips, are left out.", "A reflectance is a flat surface's at normal incidence, and the colour is that of its mirror reflection in daylight. They and ε are means over polarisations. The film is free-standing and has that mean ε, and the sunlight is AM1.5G. The sphere is far smaller than the wavelength, and a value for a range is a mean over photon energy. The dip is the lowest clear local minimum from 390 to 750 nm, and its place is only rough.", "The lowest plasmon is taken as the first energy at which ε₁ rises through zero with an ε₂ under 2, or under 5 if that zero is sharp. The strongest peak of energy loss can lie far higher. Over 8 eV ε₁ often grazes zero, so the plasmon can be many eV wide, and another zero could have counted. Its energy hasn't been tested against measurement."], "values": {"unscreened_plasma_energy_of_free_electrons_eV": 3.17, "polarisation_of_plasmon_and_onset": "none, as they are those of the mean ε", "lowest_plasmon_eV": 17.27, "interband_onset_eV": null, "reflectance_percent": {"450 nm": 39, "550 nm": 41, "633 nm": 46, "650 nm": 48}, "permittivity_at_633_nm": {"ε1": -0.6, "ε2": 9.8}, "dip_in_reflectance": {"wavelength_nm": 420, "reflectance_percent": 34}, "interband_ε2": {"0.5 eV": 96, "0.75 eV": 42, "1 eV": 22, "1.25 eV": 20, "1.5 eV": 15, "2 eV": 9.6, "3 eV": 8.9, "5 eV": 6.4}, "plasmonic_quality_−ε1/ε2_at_633_nm": 0.06, "colour_CIELAB": {"L*": 71, "a*": 2, "b*": 4, "C*": 5}, "sunlight_absorbed_by_an_opaque_piece_percent": 46, "daylight_through_a_10_nm_film_percent": 41, "width_of_hyperbolic_range_eV": 0.0, "absorption_of_a_small_sphere_in_water_um2_per_um3": {"400 to 700 nm": 20, "700 to 1350 nm": 8.2}, "mean_interband_ε2_from_800_to_2500_nm": 34}, "structure": {"cell": {"a": 5.66, "c": 12.917}, "sites": [["Pd", "9d", 0.5, 0, 0.5], ["Ga", "3a", 0, 0, 0], ["Ga", "3b", 0, 0, 0.5], ["S", "6c", 0, 0, 0.2945]], "relaxed_in": "r²SCAN", "starting_structure": "a guess, made by putting other elements into a known structure and scaling its cell"}, "ground_state": {"method": "r²SCAN", "program": "dft", "energy_above_hull_meV_per_atom": 251, "magnetic_order": "none"}, "notes_on_the_results": {"notes": ["The free electrons' plasma energy is 3.17 eV (3.1 across c and 3.3 along c). The mean ε₁ first rises through zero at 2.00 eV, but with an ε₂ of 9.8 that is too damped to count as a plasmon. The lowest zero that is sharp, or has little loss, is the plasmon at 17.27 eV.", "Up to 8 eV, the mean ε₂ of the transitions between bands has a local peak of 11 at 3.7 eV. It is already over 1 at 0.3 eV, the lowest energy that is looked at, so no onset is given. A clear window, in which it stays under 1 just above the plasmon, is looked for only where the plasmon lies under 5 eV.", "At 633 nm, by axis, ε is −4.3 + 11i across c and 6.9 + 8.0i along c. Depending on the polarisation, it reflects 54% across c and 32% along c, a contrast of 21 points by the unrounded values.", "Between 0.5 and 5 eV, a small sphere of it in water absorbs with its most prominent peak at 2.80 eV, where its cross-section for each volume is 26 μm² per μm³ and ε is 0.77 + 8.1i for the polarisation that absorbs most. By 5 eV that cross-section has risen further, to 70. The sphere's plasmon needs ε₁ near −3.5 and a small ε₂.", "From 6.27 eV to 7.49 eV, ε₁ is negative for one polarisation and positive for another, and that is the widest of several such stretches. But to count as hyperbolic it has to be larger in size than ε₂ in both, and no such range is 0.05 eV wide. Within that stretch it comes nearest at 7.04 eV, where ε is 0.74 + 4.2i across c and −2.1 + 6.7i along c."]}, "run_times": {"this_property": ["r²SCAN single point with independent-particle optics (7 atoms, 8×8×8 k-mesh, 100 bands, k·p interpolation between the k-points): 54 s on 4 vCPUs (AMD EPYC)."]}}